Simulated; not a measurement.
{"formula": "Y2Pd4InGe3", "space_group": "P-4m2", "property": "optical response and colour of a metal", "method": {"name": "r²SCAN", "program": "dft", "known_error": "In our tests on 21 metals, its reflectance near 633 nm missed the measured one by 4 percentage points in the median, but by 19 to 28 in copper, TiN and AuAl₂, and in an earlier test by 38 in VN."}, "notes": ["The spectrum is that of independent particles, without local fields or spin–orbit coupling. The free electrons' damping isn't calculated, but taken as 0.1 eV. The transitions between bands are smeared by 0.1 eV, and their lifetimes, which would smooth peaks and dips, are left out.", "A reflectance is a flat surface's at normal incidence, and the colour is that of its mirror reflection in daylight. They and ε are means over polarisations. The film is free-standing and has that mean ε, and the sunlight is AM1.5G. The sphere is far smaller than the wavelength, and a value for a range is a mean over photon energy.", "The lowest plasmon is taken as the first energy at which ε₁ rises through zero with an ε₂ under 2, or under 5 if that zero is sharp. The strongest peak of energy loss can lie far higher. Over 8 eV ε₁ often grazes zero, so the plasmon can be many eV wide, and another zero could have counted. Its energy hasn't been tested against measurement."], "structure": {"cell": {"a": 4.195, "c": 10.782}, "sites": [["Y", "2g", 0, 0.5, 0.2378], ["Pd", "1a", 0, 0, 0], ["Pd", "1b", 0.5, 0.5, 0], ["Pd", "2g", 0, 0.5, 0.649], ["In", "1c", 0.5, 0.5, 0.5], ["Ge", "1d", 0, 0, 0.5], ["Ge", "2g", 0, 0.5, 0.872]], "relaxed_in": "r²SCAN", "starting_structure": "a calculated one from the Alexandria database"}, "values": {"unscreened_plasma_energy_of_free_electrons_eV": 4.99, "least_unscreened_plasma_energy_over_polarisations_eV": 4.74, "polarisation_of_plasmon_and_onset": "none, as they are those of the mean ε", "lowest_plasmon_eV": 14.42, "interband_onset_eV": null, "reflectance_percent": {"450 nm": 42, "550 nm": 47, "633 nm": 61, "650 nm": 62}, "permittivity_at_633_nm": {"ε1": -6.5, "ε2": 12}, "interband_ε2": {"0.5 eV": 63, "0.75 eV": 35, "1 eV": 26, "1.25 eV": 19, "1.5 eV": 14, "2 eV": 11, "3 eV": 7.4, "5 eV": 7.0}, "plasmonic_quality_−ε1/ε2_at_633_nm": 0.55, "colour_CIELAB": {"L*": 76, "a*": 7, "b*": 9, "C*": 11}, "sunlight_absorbed_by_an_opaque_piece_percent": 39, "daylight_through_a_10_nm_film_percent": 39, "width_of_hyperbolic_range_eV": 0.0, "absorption_of_a_small_sphere_in_water_um2_per_um3": {"400 to 700 nm": 25, "700 to 1350 nm": 6.3}, "mean_interband_ε2_from_800_to_2500_nm": 28}, "ground_state": {"method": "r²SCAN", "program": "dft", "energy_above_hull_meV_per_atom": 57, "magnetic_order": "none"}, "notes_on_the_results": {"notes": ["The free electrons' plasma energy is 4.99 eV (5.1 across c and 4.7 along c). The mean ε₁ first rises through zero at 2.90 eV, but with an ε₂ of 7.7 that is too damped to count as a plasmon. The lowest zero that is sharp, or has little loss, is the plasmon at 14.42 eV.", "Up to 8 eV, the mean ε₂ of the transitions between bands has a local peak of 10 at 3.6 eV. It is already over 1 at 0.3 eV, the lowest energy that is looked at, so no onset is given. A clear window, in which it stays under 1 just above the plasmon, is looked for only where the plasmon lies under 5 eV.", "At 633 nm, depending on the polarisation, it reflects 58% across c and 67% along c, a contrast of 9 points.", "The absorption of a small sphere of it in water has no strong, clear peak between 0.5 and 5 eV, but rises to 62 μm² per μm³ by 5 eV. The sphere's plasmon needs ε₁ near −3.5 and a small ε₂.", "From 4.46 eV to 6.08 eV, ε₁ is negative for one polarisation and positive for another, and that is the widest of several such stretches. But to count as hyperbolic it has to be larger in size than ε₂ in both, and no such range is 0.05 eV wide. Within that stretch it comes nearest at 4.76 eV, where ε is 0.86 + 6.8i across c and −2.4 + 9.8i along c."]}, "run_times": {"this_property": ["r²SCAN single point with independent-particle optics (10 atoms, 324 k-points, 162-point k-mesh for the optics, 164 bands, k·p interpolation between the k-points): 90 s on 4 vCPUs (AMD EPYC)."]}}